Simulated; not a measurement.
{"step": "Nb(CH3)3Cl2* + Si* → Nb(CH3)3Cl* + SiCl*", "face": "NbSi₂(10-12)", "about": "Part of a network of reactions for the thermal atomic layer deposition of NbSi2 on itself. The slab was cut from the crystal at rev-vdW-DF2's lattice (a = 4.810, c = 6.607 Å), and is 7.6 Å thick, with its lowest 52% of atoms held and Si outermost. In rev-vdW-DF2 it had the lowest surface energy, by only 1 to 3%, of 24 endings of 6 low-index faces that aren't polar, each in its smallest cell, at chemical potentials midway between those of the film's equilibria with its two neighbouring solids. In rev-vdW-DF2's tests of this slab with Cl, CO and an adatom, a finer k-mesh than the energies' moved an energy of adsorption by up to 0.006 eV (0.5%), a wider cell (where the site was the same) by 0.01 eV (1.0%), and more held layers by 0.03 eV (2.5%), where the percentages are of those energies' mean size.", "method": "Plane-wave PAW DFT in our DFT code. rev-vdW-DF2 made the structures and vibrations, from starts that learned potentials proposed, and r²SCAN+rVV10, optB88-vdW and RPBE are single points on those structures. optB88-vdW is close kin to rev-vdW-DF2, so their agreement shows little, and RPBE has no dispersion, so it binds large fragments too weakly. A star marks what is adsorbed. Each fragment is alone in its cell on a clean face, where a film that grows is crowded and rough. Energies are electronic, with no zero-point energy unless they say so. The slab is Nb27Si60, with its lowest 45 atoms held, in a cell of 1.53 nm² by 25 Å, with a dipole correction. Its k-mesh is 2×2 shifted for structures and 3×3 shifted for energies, which are extrapolated from a Gaussian smearing of 0.2 eV. Each energy had a search for lower electronic states. rev-vdW-DF2's also tested for a magnet, and the other methods have spin only where it found one. Wavenumbers are with the slab held still, so by the reduced mass the stretch of a bond to one of its atoms is too low, by up to about half where that atom is much the lighter. Reactants and products are each at their lowest found, and apart, from runs that aren't among those timed here. For a metal complex that any cycle doses, a whole silane, H2, O2, O3 and N2O, that is only among the forms in which it lands from the gas. Atoms count as bonded within 1.22 times the sum of their covalent radii plus 0.1 Å, and hollows of different stacking aren't told apart.", "search": "The learned potential PET-MAD began 18 scans and 40 guesses with the bonds half made, and refined the lowest, which it also tried at 24 other places. Another learned potential climbed from 32 copies of the lowest tops. DFT tried 2 of the lowest paths, and a lower one may exist. Moves between sites and conformers are taken to be faster than the step. One calculator jumped between all these structures, which is the likely cause of any warning on its trajectory's energy.", "known_errors": ["Against 15 barriers of small molecules on Ru, Rh, Ir and NiAl, derived from measurements (three are those of functionals that match molecular beams, one of them RPBE), the mean absolute error was 0.41 eV (46% of the mean size) in rev-vdW-DF2, 0.50 (55%) in r²SCAN+rVV10, 0.35 (39%) in optB88-vdW and 0.16 (18%) in RPBE. On average rev-vdW-DF2 put the 7 from the gas 0.56 eV (77%) too low, the 5 splittings on the surface 0.29 eV (31%) too low and the 3 recombinations 0.28 eV (22%) too high. In rev-vdW-DF2, 29 differences between them of over 0.2 eV (0.87 on average) were 58% off, and 86% had the right sign. So rev-vdW-DF2 missed our pass mark (0.2 eV and 25%, with differences under 50% off and 85% right in sign). RPBE met it. Trends between faces are barely tested. No measured case had a halogen, a precursor or a large ligand, or was on Mo or a silicide.", "In all 26 whole reactions that were checked against tabulated enthalpies (of metal halides, carbonyls and RuO₄), all four methods put the way from the gaseous precursor to the film too far uphill, by a mean 1.6 to 1.9 eV a molecule (47% to 57% of the mean size). Their spread doesn't show this error, and how it's shared among the steps is unknown.", "A random 162 steps were searched again on PET-MAD alone, about three times as hard and from another seed. In rev-vdW-DF2 its top was over 0.1 eV lower (about 14% of a typical barrier) in 24, and that much higher in 11. Only 10 of the lower ones were converged saddles that lead to the products, and those were at most 0.5 eV lower.", "As a test of the program alone, VASP made r²SCAN+rVV10 single points on the same structures for 1099 steps of smaller fragments without spin. Its barriers differed from our DFT code's by a mean 0.004 eV (0.6% of their mean size), and by at most 0.03."], "outcome": "The top is a saddle that was converged on DFT's forces, with a negative curvature along its mode. DFT relaxations from its two sides gave the structures before and after it. Those could stop at 0.05 eV/Å, so either may be a shelf and no true minimum.", "top_above_the_reactants_eV": {"rev-vdW-DF2": 0.5, "r²SCAN+rVV10": 0.46, "optB88-vdW": 0.64, "RPBE": 0.56, "range": "0.18 eV, 33% of their mean size (0.18 eV without RPBE)"}, "reaction_energy_eV": {"rev-vdW-DF2": -0.51, "r²SCAN+rVV10": -0.7, "optB88-vdW": -0.3, "RPBE": -0.93, "range": "0.63 eV, 103% of their mean size (0.40 eV without RPBE)", "signs": "agree"}, "rates": {"about": "By transition-state theory, at kT/h over the highest in free energy of the top and the two sides, with no tunnelling, diffusion or count of equivalent paths. Where two fragments meet, a constant is per site, and is to be multiplied by both coverages. The adsorbate's atoms vibrate harmonically on a rigid slab, with imaginary modes and those under 50 cm⁻¹ raised to that, which understates the entropy of what is loosely bound.", "°C": [200, 300, 400], "forward": {"rev-vdW-DF2_zero_point_change_to_the_top_eV": -0.01, "rev-vdW-DF2_prefactor_over_the_top_at_300_°C_per_s": "2.5e+12", "log10_rate_constant_per_s": {"rev-vdW-DF2": [7.2, 8.1, 8.7], "r²SCAN+rVV10": [7.5, 8.4, 9.0], "optB88-vdW": [5.6, 6.8, 7.6], "RPBE": [6.4, 7.5, 8.2], "range": [1.9, 1.6, 1.4], "range_without_RPBE": [1.9, 1.6, 1.4]}}, "backward": {"rev-vdW-DF2_zero_point_change_to_the_top_eV": 0.06, "rev-vdW-DF2_prefactor_over_the_top_at_300_°C_per_s": "1.7e+11", "log10_rate_constant_per_s": {"rev-vdW-DF2": [-0.1, 1.8, 3.2], "r²SCAN+rVV10": [-1.8, 0.4, 2.0], "optB88-vdW": [0.5, 2.4, 3.6], "RPBE": [-5.4, -2.5, -0.5], "range": [5.9, 4.9, 4.1], "range_without_RPBE": [2.3, 2.0, 1.6]}}}, "in_rev-vdW-DF2": {"apart": {"Nb(CH3)3Cl2*": "Nb to 3 Nb and 3 Si; C to 1 Si; C to 1 Nb; H to 1 Nb; Cl to 1 Nb (×2)", "Si*": "Si to 1 Nb and 3 Si", "Nb(CH3)3Cl*": "Nb to 2 Nb and 5 Si; C to 1 Nb and 1 Si; H to 1 Nb (×2); C to 1 Nb; Cl to 1 Si", "SiCl*": "Si to 2 Nb and 2 Si"}, "along_the_path": {"before": {"eV_against_the_top_on_the_structures_mesh": -0.15, "parting_Nb1–Cl14_Å": 2.55, "forming_Cl14–Si16_Å": 2.93, "bonded": "Nb to 3 Nb and 3 Si; C to 1 Si; C to 1 Nb; H to 1 Nb; Cl to 1 Nb (×2); Si to 3 Nb and 3 Si"}, "top": {"eV_against_the_top_on_the_structures_mesh": 0.0, "parting_Nb1–Cl14_Å": 2.61, "forming_Cl14–Si16_Å": 2.5, "bonded": "Nb to 3 Nb and 3 Si; C to 1 Si; C to 1 Nb; H to 1 Nb; Cl to 1 Nb (×2); Si to 2 Nb and 3 Si"}, "after": {"eV_against_the_top_on_the_structures_mesh": -0.69, "parting_Nb1–Cl14_Å": 4.43, "forming_Cl14–Si16_Å": 2.1, "bonded": "Nb to 3 Nb and 3 Si; C to 1 Si; C to 1 Nb; Cl to 1 Nb; Si to 2 Nb and 3 Si"}}, "at_the_top": {"bonds_to_the_slab_Å": {"Nb1–Si(s)": [2.54, 2.55, 3.22], "Nb1–Nb(s)": [3.24, 3.28, 3.52], "C6–Si(s)": [1.96], "C10–Nb(s)": [2.55], "H13–Nb(s)": [2.08], "Cl14–Nb(s)": [2.83], "Cl15–Nb(s)": [2.56], "Si16–Si(s)": [2.34, 2.39, 2.64], "Si16–Nb(s)": [2.68, 2.69]}, "own_bonds_Å": {"Nb1–C2": 2.25, "Nb1–C6": 2.63, "Nb1–H9": 2.24, "Nb1–C10": 2.26, "C10–H13": 1.16, "Nb1–Cl14": 2.61, "Nb1–Cl15": 2.5, "Cl14–Si16": 2.5}, "bader_charge_e": -1.14, "bader_charges_e": {"Nb1": 1.51, "C2": -0.36, "C6": -0.69, "C10": -0.49, "Cl14": -0.61, "Cl15": -0.59, "Si16": 0.02}, "work_function_eV": {"clean": 4.98, "with_it": 4.72}, "d_band_centre_of_the_bonded_atoms_when_clean_eV": 0.62, "largest_move_of_a_slab_atom_Å": 0.34, "wavenumbers_cm-1": "80 93 113 124 144 161 186 187 203 208 216 224 234 246 271 292 296 315 317 333 421 450 455 467 618 626 696 702 715 740 1159 1228 1243 1290 1366 1392 1393 1402 1413 2343 2828 2921 2939 2959 2995 3002 3026 3029", "structure_Å": "Nb1 0.00 0.00 1.31; C2 -0.04 -0.04 3.56; H3 -1.00 0.21 4.04; H4 0.18 -1.10 3.79; H5 0.75 0.58 4.00; C6 -2.09 1.57 1.54; H7 -2.01 2.67 1.65; H8 -3.14 1.24 1.61; H9 -1.58 1.13 2.42; C10 0.87 2.08 1.55; H11 1.83 2.05 2.09; H12 0.11 2.47 2.25; H13 0.95 3.01 0.88; Cl14 -2.20 -1.33 1.76; Cl15 2.36 -0.56 1.90; Si16 -2.90 -3.42 0.60; Si(s) 0.23 -0.36 -1.88; Nb(s) -2.18 -1.43 -1.06; Nb(s) 1.02 2.10 -0.99; Nb(s) 2.47 -0.75 -0.65; Si(s) -1.51 1.26 -0.31; Si(s) 0.23 -2.19 0.03; Si(s) -3.03 -3.87 -2.00; Nb(s) -0.81 -4.37 -0.77; Si(s) -4.82 -2.46 -0.34; Si(s) -3.07 -5.72 -0.06"}}, "doubts": ["Some of these results are doubtful; see the notes after them."], "notes_on_the_results": {"doubts": ["On a rigid slab the saddle has no imaginary mode, so its lowest one is left out of the rates."]}, "run_times": ["a search for a fragment's poses with the learned potential PET-MAD (102 atoms): 1,352 s on 16 vCPUs (AMD EPYC).", "a search for a step's saddles with the learned potential PET-MAD (103 atoms): 1,261 s on 16 vCPUs (Intel Xeon).", "rev-vdW-DF2 search for a saddle and its ends in our DFT code, with the learned potential PET-MAD choosing the steps, 2 runs (103 atoms): 487 to 626 s each on 16 vCPUs (AMD EPYC).", "rev-vdW-DF2 relaxation of a slab in our DFT code (87 atoms): 33 s on 16 vCPUs (AMD EPYC).", "rev-vdW-DF2 single point on a slab in our DFT code, with a search for lower electronic states, 3 runs (87 to 103 atoms): 16 to 187 s each on 16 vCPUs (AMD EPYC).", "r²SCAN+rVV10 single point on a slab in our DFT code, with a search for lower electronic states, 2 runs (87 to 103 atoms): 89 to 497 s each on 16 vCPUs (AMD EPYC, Intel Xeon).", "optB88-vdW single point on a slab in our DFT code, with a search for lower electronic states, 2 runs (87 to 103 atoms): 48 to 73 s each on 16 vCPUs (AMD EPYC).", "RPBE single point on a slab in our DFT code, with a search for lower electronic states, 2 runs (87 to 103 atoms): 24 to 76 s each on 16 vCPUs (AMD EPYC, Intel Xeon).", "searches for saddles and their ends with a learned potential, and not DFT (103 atoms): 62 s on one shared H100.", "rev-vdW-DF2 force constants of an adsorbate by finite differences in our DFT code, 3 runs (103 atoms): 427 to 807 s each on 16 vCPUs (AMD EPYC, Intel Xeon)."]}